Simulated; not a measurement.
{"formula": "CoPt3", "space_group": "C2/m", "property": "magnetic ground state among collinear orders", "method": {"name": "r²SCAN", "program": "dft", "known_error": "On metals of V to Ni other than oxides and halides in our tests, it told rightly whether a magnet has a net moment or is an antiferromagnet in 82 of 96, made strong magnets' net moments 14% too large on average, and gave moments to 13 of 22 that have no magnetic order. Its competing phases and elements may have used any of our builds. Put on one zero, their energies agreed within 0.13 meV per atom in nine of ten, but about one magnetic run in fifty ended in another state."}, "notes": ["The moments are spins alone, and a site's is that within a sphere whose radius is about 0.4 of its atom's shortest bond.", "A label such as Pt1 counts that element's sites, in the structure's order.", "The values with spin–orbit coupling rest on a further run, with no atom moved and the spins started along c. All the others leave it out.", "Moments that are too large can reverse the polarisation's sign, as they do in iron.", "r²SCAN puts the magnetic metals Cr, Fe and Co too low in energy beside many of their compounds, so one that has been made can seem unstable, most of all where that element is among its competing phases.", "In our tests r²SCAN made most magnetic metals' net moments too large, a few by over half. A weak moment can be several times too large, and even a large one may not be real."], "caution": "Some of these results are doubtful; see the notes after them.", "structure": {"cell": {"a": 9.093, "b": 2.738, "c": 4.732, "beta": 100.57}, "sites": [["Co", "2a", 0, 0, 0], ["Pt", "2d", 0, 0.5, 0.5], ["Pt", "4i", 0.255, 0, 0.7556]], "relaxed_in": "r²SCAN", "starting_structure": "a calculated one from the Alexandria database"}, "values": {"magnetic_order": "ferromagnetic", "kind_of_order_is_decided_in_this_method": true, "net_moment_μB_per_formula_unit": 3.0, "magnetisation_T": 0.6, "site_moments_μB": {"Co": 2.24, "Pt1": 0.32, "Pt2": 0.3}, "spin_polarisation_at_fermi_level_percent": -32, "with_spin_orbit": {"sizes_of_spin_moments_μB": {"Co": 2.22, "Pt": 0.28}, "net_spin_moment_μB_per_formula_unit": 2.92}, "without_it_on_the_same_k_points": {"sizes_of_spin_moments_μB": {"Co": 2.24, "Pt": 0.31}, "net_spin_moment_μB_per_formula_unit": 3.04}, "list_of_orders": [{"order": "parallel spins", "energy_meV_per_magnetic_atom": 0}, {"order": "spins opposed in none of the Co–Co pairs at 2.74 Å, all at 4.73 Å and none at 4.75 Å", "energy_meV_per_magnetic_atom": 26}, {"order": "spins opposed in none of the Co–Co pairs at 2.74 Å, half at 4.73 Å and none at 4.75 Å", "energy_meV_per_magnetic_atom": 31}, {"order": "spins opposed in none of the Co–Co pairs at 2.74 Å, all at 4.73 Å and all at 4.75 Å", "energy_meV_per_magnetic_atom": 35}, {"order": "spins opposed in all of the Co–Co pairs at 2.74 Å, none at 4.73 Å and half at 4.75 Å", "energy_meV_per_magnetic_atom": 81}]}, "measured": ["Measured on CoPt3 (L1_2 ordered, Pm-3m): ordered moment 1.64 μB (for Co, bulk, chemically ordered, polarized neutron scattering).", "Measured on CoPt3 (Cu3Au type, Pm-3m): ordered moment 1.64 μB (for Co, atomically ordered).", "Measured on CoPt3 (Pm-3m): saturation magnetisation 0.377 T.", "Measured on Co0.25Pt0.75 (Pm-3m): saturation moment per atom 0.7 μB.", "Measured on Co0.25Pt0.75 (Pm-3m): saturation moment per atom 0.61 μB."], "ground_state": {"method": "r²SCAN", "program": "dft", "energy_above_hull_meV_per_atom": 52}, "notes_on_the_results": {"notes": ["By their coarse meshes of k-points, the list's energies can be several meV off.", "The polarisation is averaged over about 0.1 eV, and is negative since it favours the minority spin.", "The crystal lies 52 meV per atom above another structure of this formula, a measured one (COD 1524398) in space group Pm-3m.", "This is the lowest state found from 12 collinear starts. The list's distances and energies, per Co, are from rougher runs with fewer k-points, on the structure relaxed from parallel spins. With the two compared states relaxed and with the full k-points, the best other state lies 17.4 meV per Co higher. The list leaves out further states, from +62 up."]}}